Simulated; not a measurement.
{"formula": "La2Rh3Ga2", "space_group": "Cmcm", "property": "electric field gradients and quadrupole couplings", "method": {"name": "r²SCAN", "program": "dft", "known_error": "In our tests on 74 crystals, 83 quadrupole couplings of various elements lay typically 10% from the measured ones, and within 25% four times in five, though small ones can be far off."}, "notes": ["The gradients are for atoms at rest. Vzz is the tensor's principal value of largest size. A coupling is the size of eQVzz/h, for the isotope's tabulated quadrupole moment Q (Stone, IAEA, INDC(NDS)-0833, 2021). A site's number counts its element's sites in the structure's order."], "caution": "Some of these results are doubtful; see the notes after them.", "values": {"sites": {"La1": {"Vzz_1e21_V_per_m2": -7.96, "asymmetry": 0.02, "isotope": "139La", "quadrupole_coupling_size_MHz": 39.6, "highest_NQR_line_MHz": 8.49}, "La2": {"Vzz_1e21_V_per_m2": -9.17, "asymmetry": 0.27, "isotope": "139La", "quadrupole_coupling_size_MHz": 45.7, "highest_NQR_line_MHz": 9.71}, "Rh1": {"Vzz_1e21_V_per_m2": 12.3, "asymmetry": 0.24}, "Rh2": {"Vzz_1e21_V_per_m2": -6.81, "asymmetry": 0.6}, "Ga": {"Vzz_1e21_V_per_m2": 3.7, "asymmetry": 0.87, "Vzz_axis": "towards a neighbouring Rh", "isotope": "69Ga", "quadrupole_coupling_size_MHz": 15.3, "highest_NQR_line_MHz": 8.56}}}, "structure": {"cell": {"a": 4.252, "b": 18.218, "c": 7.294}, "sites": [["La", "4c", 0, 0.0677, 0.25], ["La", "4c", 0, 0.8518, 0.25], ["Rh", "4c", 0, 0.2251, 0.25], ["Rh", "8f", 0, 0.4361, 0.0678], ["Ga", "8f", 0, 0.3057, 0.5573]], "relaxed_in": "r²SCAN", "starting_structure": "a calculated one from the Alexandria database"}, "ground_state": {"method": "r²SCAN", "program": "dft", "energy_above_hull_meV_per_atom": 84, "magnetic_order": "none"}, "notes_on_the_results": {"notes": ["By Löwdin's projections, Ga's p orbital along the axis of Vzz holds 0.67 electrons, and the two across it 0.73 each on average. These counts move charge from anions to cations, so they compare only between sites with like neighbours, and to about 0.03 electron. In our tests an imbalance of under 0.2 electron followed the gradient poorly.", "At La1, La2, Rh1 and Rh2, a coarser mesh of k-points may change the gradient by up to a quarter, or by 0.04 × 10²¹ V/m² where it is small.", "Where the asymmetry is near 1, Vzz's sign and axis say little."]}, "run_times": {"this_property": ["r²SCAN single point with electric field gradients, 2 runs (14 atoms): 22 s (360 k-points) and 31 s (756 k-points) on 16 vCPUs (Intel Xeon).", "r²SCAN single point (14 atoms, 360 k-points): 38 s on 16 vCPUs (Intel Xeon).", "Together these used 24 vCPU-minutes."]}}